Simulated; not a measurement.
{"formula": "AgCuGeSe3", "space_group": "Cc", "property": "infrared spectrum", "method": {"name": "r²SCAN, from the harmonic vibrations at Γ and the Born charges", "program": "dft", "known_error": "In our tests of r²SCAN on 200 measured infrared and Raman lines of 41 crystals, half of the frequencies were within 1.6% and nine in ten within 7%, soft ones worst, but no intensity was compared with a measurement."}, "notes": ["By symmetry, the optical modes are 16A′ + 17A″, seen in both Raman and infrared spectra.", "Only a few kinds of bond are examined in naming a mode's motion, so it may also stretch others.", "The lines are at their harmonic, transverse frequencies. Stability away from Γ wasn't calculated. Intensities are areas, averaged over directions and for a mole of the formula as it's written. A relative one has the largest as 100. Brackets give the direction of the field that is absorbed. Only the main shares of the kinetic energy are given.", "The remaining notes are on the crystal's structure and ground state.", "r²SCAN puts Cu's and Ag's filled d levels too high, so such a compound's gap is typically 0.6 to 1.1 eV too narrow, and can close."], "caution": "Some of these results are doubtful; see the notes after them.", "values": {"infrared_active_lines": 33, "strongest_line_cm-1": null}, "structure": {"cell": {"a": 7.029, "b": 12.172, "c": 7.079, "beta": 111.36}, "sites": [["Ag", "4a", 0, 0.2505, 0], ["Cu", "4a", -0.0023, 0.0849, 0.4864], ["Ge", "4a", 0.0222, 0.417, 0.5151], ["Se", "4a", 0.3703, 0.0724, 0.6349], ["Se", "4a", 0.3823, 0.4305, 0.6252], ["Se", "4a", 0.4028, 0.2474, 0.103]], "relaxed_in": "r²SCAN", "starting_structure": "a calculated one from the Materials Project"}, "ground_state": {"method": "r²SCAN", "program": "dft", "energy_above_hull_meV_per_atom": 20, "magnetic_order": "none"}, "notes_on_the_results": {"notes": ["In r²SCAN the gap is only 0.09 eV, under our limit of 0.1 eV, below which the response to a field may not be converged. So the spectrum's numbers are only as calculated, and none but the number of lines counts as a value.", "The Born charges, as means over directions and each element's atoms, are 1.25 for Ag, 1.02 for Cu, 2.87 for Ge and −1.71 for Se. A line's dipole needn't follow from the mean Born charges, since their principal values run from −3.69 to −0.83 for Se.", "The highest longitudinal wave lies at 285 cm⁻¹."]}, "run_times": {"this_property": ["r²SCAN DFPT Γ-point phonons, permittivity and Born charges with their ground state (12 atoms, 135 k-points, further k-points of its own for the field's response): 3.7 min on 16 vCPUs (AMD EPYC)."]}}